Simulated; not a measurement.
{"formula": "Tl4PoSe4", "space_group": "C2/m", "property": "band gap", "method": {"name": "HSE06, without phonons or spin–orbit coupling, but for the values that name the coupling", "program": "dft", "known_error": "In our tests on 27 semiconductors to which it gave under 1 eV, HSE06 missed the measured gap by 0.2 eV on average."}, "notes": ["HSE06's band edges were sought on its k-mesh, at points where the ground state's bands lie at or near their edges, and where its own levels pointed to a narrower gap. So a place that symmetry doesn't fix is usually taken from those bands, and is only rough.", "The change that spin–orbit coupling makes to the gap is from HSE06 made self-consistent with it.", "In our tests on 16 gaps under 4 eV, HSE06 with the coupling was 0.2 eV narrower than measured on average, and it can be 1 eV narrower in an ionic crystal.", "Coordinates of k are in the reciprocal axes of the conventional cell.", "The remaining notes are on the crystal's structure and ground state.", "Nearly all the compounds of Po from which the hull is built are copies of like elements' compounds, so a missing competing phase is likelier than usual."], "caution": "Some of these results are doubtful; see the notes after them.", "structure": {"cell": {"a": 13.815, "b": 4.216, "c": 10.718, "beta": 121.21}, "sites": [["Tl", "4i", 0.178, 0, 0.7488], ["Tl", "4i", 0.4212, 0, 0.6022], ["Po", "2a", 0, 0, 0], ["Se", "4i", 0.1788, 0, 0.2989], ["Se", "4i", 0.3845, 0, 0.0571]], "relaxed_in": "r²SCAN+rVV10", "starting_structure": "a guess, made by putting other elements into another crystal's structure, with its cell estimated from like compounds, by learned potentials and a fit to DFT's volumes"}, "values": {"band_gap_eV": 0.35, "gap_type": "indirect", "valence_top_at": "zone-boundary point k = (0, 0, 0.5)", "conduction_bottom_at": "near k = (1.01, 0, −0.26)", "least_direct_gap_eV": 0.87, "least_direct_gap_at": "near k = (1.06, 0, −0.2)", "band_gap_with_spin_orbit_eV": 0.0}, "ground_state": {"method": "r²SCAN+rVV10", "program": "dft", "energy_above_hull_meV_per_atom": 0, "band_gap_eV": 0.19, "band_gap_with_spin_orbit_eV": 0.0, "magnetic_order": "none"}, "notes_on_the_results": {"notes": ["With the coupling, any gap is under 0.05 eV.", "The remaining notes are on the crystal's structure and ground state.", "Spin–orbit coupling takes the ground state's density of states at the Fermi level from 0.00 to 0.04 per eV per atom."]}, "run_times": {"this_property": ["HSE06 single point with band energies, 9 runs (9 atoms): from 35 s (24 k-points, bands at 10 k-points) to 2.0 min (81 k-points, bands at 7 k-points) on 16 vCPUs (Intel Xeon), summing to 9.0 min.", "HSE06+SOC single point with band energies (9 atoms, 36 k-points, bands at 3 k-points): 7.2 min on 32 vCPUs (Intel Xeon).", "Together these used 6.2 vCPU-hours."]}}